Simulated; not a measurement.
{"formula": "Sr3Mg2Zn9", "space_group": "Immm", "property": "optical response and colour of a metal", "method": {"name": "r²SCAN", "program": "dft", "known_error": "In our tests on 21 metals, its reflectance near 633 nm missed the measured one by 4 percentage points in the median, but by 19 to 28 in copper, TiN and AuAl₂, and in an earlier test by 38 in VN."}, "notes": ["The spectrum is that of independent particles, without local fields or spin–orbit coupling. The free electrons' damping isn't calculated, but taken as 0.1 eV. The transitions between bands are smeared by 0.1 eV, and their lifetimes, which would smooth peaks and dips, are left out.", "A reflectance is a flat surface's at normal incidence, and the colour is that of its mirror reflection in daylight. They and ε are means over polarisations. The film is free-standing and has that mean ε, and the sunlight is AM1.5G. The sphere is far smaller than the wavelength, and a value for a range is a mean over photon energy.", "The lowest plasmon is taken as the first energy at which ε₁ rises through zero with an ε₂ under 2, or under 5 if that zero is sharp. The strongest peak of energy loss can lie far higher. Over 8 eV ε₁ often grazes zero, so the plasmon can be many eV wide, and another zero could have counted. Its energy hasn't been tested against measurement."], "structure": {"cell": {"a": 4.598, "b": 9.108, "c": 13.998}, "sites": [["Sr", "2a", 0, 0, 0], ["Sr", "4i", 0, 0, 0.2903], ["Mg", "4h", 0, 0.183, 0.5], ["Zn", "2d", 0.5, 0, 0.5], ["Zn", "8l", 0, 0.2876, 0.135], ["Zn", "8l", 0, 0.3528, 0.3335]], "relaxed_in": "r²SCAN", "starting_structure": "a calculated one from the Alexandria database"}, "values": {"unscreened_plasma_energy_of_free_electrons_eV": 3.74, "least_unscreened_plasma_energy_over_polarisations_eV": 3.49, "polarisation_of_plasmon_and_onset": "along a", "lowest_plasmon_eV": 11.06, "interband_onset_eV": null, "reflectance_percent": {"450 nm": 66, "550 nm": 68, "633 nm": 68, "650 nm": 68}, "permittivity_at_633_nm": {"ε1": -12, "ε2": 20}, "interband_ε2": {"0.5 eV": 87, "0.75 eV": 68, "1 eV": 47, "1.25 eV": 39, "1.5 eV": 30, "2 eV": 20, "3 eV": 8.6, "5 eV": 3.5}, "plasmonic_quality_−ε1/ε2_at_633_nm": 0.6, "colour_CIELAB": {"L*": 86, "a*": 0, "b*": 2, "C*": 2}, "sunlight_absorbed_by_an_opaque_piece_percent": 31, "daylight_through_a_10_nm_film_percent": 23, "width_of_hyperbolic_range_eV": 0.0, "absorption_of_a_small_sphere_in_water_um2_per_um3": {"400 to 700 nm": 17, "700 to 1350 nm": 3.8}, "mean_interband_ε2_from_800_to_2500_nm": 51}, "ground_state": {"method": "r²SCAN", "program": "dft", "energy_above_hull_meV_per_atom": 8, "magnetic_order": "none"}, "notes_on_the_results": {"notes": ["The free electrons' plasma energy is 3.74 eV (4.2 along a, 3.5 along b and 3.5 along c). The plasmon is given for light polarised along a, where the crystal conducts best. With the transitions between bands, the lowest plasmon lies at 11.06 eV, where that polarisation's ε₁ rises through zero and ε₂, with the free electrons' part, is 0.57.", "For light polarised along a, the ε₂ of the transitions between bands is already over 1 at 0.3 eV, the lowest energy that is looked at, so no onset is given. A clear window, in which it stays under 1 just above the plasmon, is looked for only where the plasmon lies under 5 eV.", "At 633 nm, depending on the polarisation, it reflects 69% along a, 66% along b and 68% along c, a contrast of 3 points.", "The absorption of a small sphere of it in water has no strong, clear peak between 0.5 and 5 eV, but rises to 148 μm² per μm³ by 5 eV. The sphere's plasmon needs ε₁ near −3.5 and a small ε₂."]}, "run_times": {"this_property": ["r²SCAN single point with independent-particle optics (14 atoms, 288 k-points, 144-point k-mesh for the optics, 180 bands, k·p interpolation between the k-points): 53 s on 16 vCPUs (AMD EPYC)."]}}